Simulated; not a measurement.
{"formula": "NaTl3In4I8", "space_group": "R-3m", "property": "electric field gradients and quadrupole couplings", "method": {"name": "r²SCAN+rVV10", "program": "dft", "known_error": "In our tests on 74 crystals, 83 quadrupole couplings of various elements lay typically 10% from the measured ones, and within 25% four times in five, though small ones can be far off."}, "notes": ["The gradients are for atoms at rest. Vzz is the tensor's principal value of largest size. A coupling is the size of eQVzz/h, for the isotope's tabulated quadrupole moment Q (Stone, IAEA, INDC(NDS)-0833, 2021). A site's number counts its element's sites in the structure's order.", "Spin–orbit coupling is left out, which can move the gradients at and beside Tl, In and I. In our tests it moved some heavy elements' by next to nothing, and Bi's in Bi₂Se₃ by over half.", "We haven't compared a gradient at Tl with measurement, so the known error doesn't cover it.", "The remaining notes are on the crystal's structure and ground state.", "Without spin–orbit coupling, the gap in r²SCAN+rVV10 of a halide of Tl or Pb is typically about 10% too narrow.", "With spin–orbit coupling a gap in r²SCAN+rVV10 is usually too narrow, so it needn't be nearer the real one than the gap without."], "caution": "Some of these results are doubtful; see the notes after them.", "values": {"sites": {"Na": {"Vzz_1e21_V_per_m2": -0.014, "asymmetry": 0.0, "isotope": "23Na", "quadrupole_coupling_size_MHz": 0.036, "highest_NQR_line_MHz": 0.018}, "Tl": {"Vzz_1e21_V_per_m2": 1.21, "asymmetry": 0.91}, "In1": {"Vzz_1e21_V_per_m2": 0.091, "asymmetry": 0.0, "isotope": "115In", "quadrupole_coupling_size_MHz": 1.69, "highest_NQR_line_MHz": 0.282}, "In2": {"Vzz_1e21_V_per_m2": 0.44, "asymmetry": 0.91, "isotope": "115In", "quadrupole_coupling_size_MHz": 8.14, "highest_NQR_line_MHz": 1.26}, "I1": {"Vzz_1e21_V_per_m2": -0.063, "asymmetry": 0.0, "Vzz_axis": "along c", "isotope": "127I", "quadrupole_coupling_size_MHz": 1.04, "highest_NQR_line_MHz": 0.312}, "I2": {"Vzz_1e21_V_per_m2": -1.24, "asymmetry": 0.04, "Vzz_axis": "along its bonds to In and Na", "isotope": "127I", "quadrupole_coupling_size_MHz": 20.7, "highest_NQR_line_MHz": 6.2}}}, "structure": {"cell": {"a": 9.717, "c": 23.77}, "sites": [["Na", "3a", 0, 0, 0], ["Tl", "9e", 0.5, 0, 0], ["In", "3b", 0, 0, 0.5], ["In", "9d", 0.5, 0, 0.5], ["I", "6c", 0, 0, 0.2489], ["I", "18h", 0.1602, 0.8398, 0.0811]], "relaxed_in": "r²SCAN+rVV10", "starting_structure": "a calculated one from the Alexandria database"}, "ground_state": {"method": "r²SCAN+rVV10", "program": "dft", "energy_above_hull_meV_per_atom": 48, "magnetic_order": "none"}, "notes_on_the_results": {"notes": ["By Löwdin's projections, I1's p orbital along the axis of Vzz holds 1.73 electrons, and the two across it 1.73 each on average; I2's p orbital along the axis of Vzz holds 1.81 electrons, and the two across it 1.74 each on average. These counts move charge from anions to cations, so they compare only between sites with like neighbours, and to about 0.03 electron. In our tests an imbalance of under 0.2 electron followed the gradient poorly.", "Where the asymmetry is near 1, Vzz's sign and axis say little."]}, "run_times": {"this_property": ["r²SCAN+rVV10 single point with electric field gradients (16 atoms, 4×4×4 k-mesh): 45 s on 4 vCPUs (Intel Xeon).", "r²SCAN+rVV10 single point (16 atoms, 4×4×4 k-mesh): 68 s on 4 vCPUs (Intel Xeon).", "Together these used 7.5 vCPU-minutes."]}}